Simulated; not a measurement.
{"formula": "Mg4NiPt2", "space_group": "R-3m", "property": "orbital make-up of the electronic states", "method": {"name": "r²SCAN, with Löwdin's projections of the states", "program": "our DFT code", "known_error": "In our tests on 61 crystals, our DFT code and VASP agreed within 0.05 eV on a centre and 1 point on a share nine times in ten, but another choice of orbitals often changes a share by 10 to 60% of itself, and typically moves a centre by 0.1 eV, or by 0.3 for an early metal's d and 0.7 for a metal's p."}, "notes": ["Our DFT code projects the states on free atoms' orbitals, made orthogonal by Löwdin's method, and our own script averages over energy, so counts and shares are approximate.", "A shell's centre is the mean energy of the middle 80% of its filled states, over all its element's atoms, and its marks are the means around their 10% and 90% points. Its count includes its share of the bonds, so a formally empty shell has one too.", "Energies are from the Fermi level, and states are counted down to −12 eV. A shell may have gaps between its marks, so its centre is a mean and needn't be a level. Weight in a distant band can pull a mark far out, and the centre too.", "Densities of states are of both spins, and are converged to about 5%, except beside narrow peaks and in dips. Those at the Fermi level are averaged over about 0.1 eV, so beside a steep edge they take in its tail.", "These states are calculated without spin–orbit coupling, which would split Pt 5d."], "caution": "Some of these results are doubtful; see the notes after them.", "structure": {"cell": {"a": 4.41, "c": 21.06}, "sites": [["Mg", "6c", 0, 0, 0.1278], ["Mg", "6c", 0, 0, 0.381], ["Ni", "3a", 0, 0, 0], ["Pt", "6c", 0, 0, 0.2556]], "relaxed_in": "r²SCAN", "starting_structure": "a calculated one from the Alexandria database"}, "values": {"filled_shells": {"Ni 3d": {"electrons_per_atom": 9.1, "centre_eV": -1.12, "lower_mark_eV": -2.5, "upper_mark_eV": -0.7}, "Pt 5d": {"electrons_per_atom": 9.5, "centre_eV": -3.34, "lower_mark_eV": -4.2, "upper_mark_eV": -2.2}}, "states_at_the_fermi_level_per_eV_per_atom": 0.37, "mean_states_per_eV_per_atom_in_ranges_from_the_fermi_level": {"−1.5 to 0 eV": 1.03, "−0.3 to 0 eV": 0.39, "0 to 0.3 eV": 0.36, "0 to 1.5 eV": 0.31}, "shares_at_the_fermi_level_percent": {"Ni 3d": 23, "Pt 5d": 10, "the rest": 68}, "states_at_the_fermi_level_per_eV_per_atom_of_its_element": {"Ni 3d": 0.58, "Pt 5d": 0.12}}, "ground_state": {"method": "r²SCAN", "program": "our DFT code", "energy_above_hull_meV_per_atom": 55, "magnetic_order": "none"}, "notes_on_the_results": {"notes": ["Within 1.5 eV of the Fermi level the density of states, per eV and atom and averaged over about 0.1 eV, is highest (2.32) at −1.10 eV. It stays above half of that from −1.33 to −0.78 eV. Within 1.5 eV of the Fermi level it is lowest (0.23) at +1.15 eV.", "The rest of the states lies in shells that aren't named, such as most elements' outer s, or in no orbital, as between the atoms. At the Fermi level it is so large that the named shells are a poor description. Most metals' empty p shells aren't projected on, so their neighbours' counts and shares take in part of that weight."]}, "run_times": {"this_property": ["Our DFT code, r²SCAN single point with density of states (7 atoms, 10×10×10 k-mesh, 18×18×18 k-mesh for the density of states): 20 s on 16 vCPUs (AMD EPYC)."]}}